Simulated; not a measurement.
{"formula": "Rb2YScTe4", "space_group": "P2/m", "property": "point defect", "of": {"defect": "Mn on Sc's site"}, "method": {"name": "DD-RSH-CAM supercell at one k-point, with the atoms held where r²SCAN+rVV10 left them after a search in PBEsol, and corrected for its size", "program": "VASP 6.6.1, with our DFT code for the band gap and the permittivities, and pydefect 0.10.1 for the correction", "known_error": "Only four levels of V to Ni in semiconductors were checked, which were 0.5 eV from measured ones on average and up to 1.2."}, "notes": ["Charges from +4 to −2 were calculated, in a supercell of 48 atoms whose images lie 9.8 Å apart. There, at one mean-value k-point, away from Γ, VASP relaxed 41 defect structures with PBEsol, and then, with r²SCAN+rVV10, the best at each charge that the defect held. A relaxation stops, often at its first step in the second functional, once it is predicted to gain under 4 meV more in the first or 8 meV in the second, and that gain is counted. One that runs out of steps may have up to 50 meV left. The size correction (after Kumagai and Oba) uses a static permittivity of 7.7 to 15.2 by axis.", "Where Mn has a partly filled d or f shell, its levels are less sure, since its structures and spins come from semilocal functionals, and a hybrid too can misplace such a shell.", "Only the nearest neighbours are listed, so longer bonds may be left out.", "The remaining notes are on the crystal's structure and ground state.", "The gap in r²SCAN+rVV10 is typically 20 to 30% too narrow, by our tests.", "With spin–orbit coupling a gap in r²SCAN+rVV10 is usually too narrow, so it needn't be nearer the real one than the gap without."], "values": {"host_band_gap_eV": 2.18, "stable_charges": [0, -1], "transition_levels": [{"charges": "0/-1", "above_valence_band_eV": 0.13, "below_conduction_band_eV": 2.06}]}, "structure": {"cell": {"a": 7.622, "b": 4.396, "c": 8.789, "beta": 106.77}, "sites": [["Rb", "1a", 0, 0, 0], ["Rb", "1e", 0.5, 0.5, 0], ["Y", "1f", 0, 0.5, 0.5], ["Sc", "1g", 0.5, 0, 0.5], ["Te", "2m", 0.2433, 0, 0.6993], ["Te", "2n", 0.2786, 0.5, 0.306]], "relaxed_in": "r²SCAN+rVV10", "starting_structure": "a calculated one from the Alexandria database"}, "ground_state": {"method": "r²SCAN+rVV10", "program": "our DFT code", "energy_above_hull_meV_per_atom": 8, "magnetic_order": "none"}, "notes_on_the_results": {"notes": ["VASP then ran DD-RSH-CAM on six of the defect's structures and on the perfect cell, with the atoms held. Those are the states that were stable in r²SCAN or might become so, with any other spin that lay lowest in PBEsol but that neither of the two could hold, and the hybrid hasn't tested any other charge. The valence-band top is the perfect cell's highest level, moved by r²SCAN's step from its k-point to the true top, and the gap of 2.2 eV is DD-RSH-CAM's by our DFT code. These values leave out spin–orbit coupling, which narrows the ground state's gap by 0.29 eV. DD-RSH-CAM's share of exact exchange falls from 100% at short range to 16% at long range, which is the inverse of the crystal's electronic permittivity, and is half way between at 0.4 Å.", "As the Fermi level rises through the gap, the defect's charge goes from 0 to −1. (0/−1) lies 0.13 eV above the valence-band top and 2.06 eV below the conduction-band bottom. No positive state was found to be stable in the gap (though the crossing (+1/0) lies only 0.17 eV inside the valence band).", "Counting from the valence-band top, the study from r²SCAN+rVV10's energies, in HSE06's gap of 1.8 eV, has (+1/0) at 0.06 eV; (0/−1) at 0.41 eV. That puts (+1/0) 1.70 eV and (0/−1) 1.36 eV below HSE06's conduction-band bottom.", "At a charge of 0, with four unpaired electrons and 86% of the atoms' spin on one Mn, it has 6 Te at 2.85 to 3.05 Å, where Sc had 6 Te at 2.98 Å. At a charge of −1, with five unpaired electrons and 99% of the atoms' spin on one Mn, it has 6 Te at 3.01 Å, where Sc had 6 Te at 2.98 Å.", "In DD-RSH-CAM some of the charge is in a band at a charge of +4, +2 and −2, so those are left out."]}, "run_times": {"this_property": ["Our DFT code, r²SCAN DFPT permittivity and Born charges with their ground state (8 atoms, 80 k-points, further k-points of its own for the field's response): 51 s on 16 vCPUs (Intel Xeon).", "Our DFT code, RPA@r²SCAN dielectric matrix at one q-point with its ground state (8 atoms, 2 k-points, 1,176 empty bands, 150 eV screening cutoff): 33 s on 16 vCPUs (Intel Xeon).", "Our DFT code, DD-RSH-CAM single point (8 atoms, 48 k-points): 1.9 min on 16 vCPUs (Intel Xeon).", "Our DFT code, DD-RSH-CAM's screened stand-in single point with band energies (8 atoms, 48 k-points, bands at 2 k-points): 61 s on 16 vCPUs (AMD EPYC).", "Our DFT code, r²SCAN single point, 2 runs (8 atoms): 12 s (36 k-points) and 16 s (140 k-points) on 4 vCPUs (Intel Xeon).", "Our DFT code, r²SCAN single point with band energies (8 atoms, 36 k-points, bands at 96 k-points): 5 s on 16 vCPUs (AMD EPYC).", "Our DFT code, r²SCAN single point with band energies, 2 runs (8 atoms): 12 s (36 k-points, bands at 21 k-points) and 15 s (72 k-points, bands at 4 k-points) on 4 vCPUs (Intel Xeon).", "Our DFT code, HSE06 single point with band energies (8 atoms, 48 k-points, bands at 2 k-points): 2.4 min on 16 vCPUs (Intel Xeon).", "Our DFT code, r²SCAN DFPT Γ-point phonons, permittivity and Born charges with their ground state (8 atoms, 80 k-points, further k-points of its own for the field's response): 43 s on 16 vCPUs (AMD EPYC).", "pydefect, finite-size charge corrections, 49 runs: 1 to 5 s each on 4 vCPUs, summing to 2.1 min.", "Its runs, timed or not, include those on the perfect crystal, and the semilocal search for the defect's structures."]}}